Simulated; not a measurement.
{"formula": "SrCa2BiP", "space_group": "P4/mmm", "property": "effective masses", "method": {"name": "r²SCAN+rVV10 without spin–orbit coupling or phonons, as the bare bands' conductivity masses, averaged over each edge's carriers at 300 K", "program": "The DFT code and BoltzTraP2 26.3.1", "known_error": "In our tests on two lead chalcogenides, of whose gaps spin–orbit coupling takes much, masses without it were about four times the measured ones or more."}, "notes": ["A carrier's mass is the harmonic mean over directions.", "The distance to the next band is the least at one k-point, among the states within 0.1 eV of the edge.", "The remaining notes are on the crystal's structure and ground state.", "Without spin–orbit coupling, the gap in r²SCAN+rVV10 of a compound of Pb, Bi or Po can be far wider than the real one, as it is in PbTe and Bi₂Te₃.", "With spin–orbit coupling a gap in r²SCAN+rVV10 is usually too narrow, so it needn't be nearer the real one than the gap without."], "caution": "Some of these results are doubtful; see the notes after them.", "structure": {"cell": {"a": 5.4, "c": 5.719}, "sites": [["Sr", "1a", 0, 0, 0], ["Ca", "2e", 0, 0.5, 0.5], ["Bi", "1c", 0.5, 0.5, 0], ["P", "1b", 0, 0, 0.5]], "relaxed_in": "r²SCAN+rVV10", "starting_structure": "a calculated one from the Alexandria database"}, "values": {"electron_mass_mₑ": 0.087, "electron_masses_by_direction_mₑ": {"in the ab plane": 0.14, "along c": 0.049}, "electron_density_of_states_mass_mₑ": 0.078, "effective_density_of_conduction_states_at_300_K_per_cm3": 5.5e+17, "conduction_bottom_at": "Γ", "distance_to_the_next_conduction_band_eV": 0.5, "hole_mass_mₑ": 0.3, "hole_masses_by_direction_mₑ": {"in the ab plane": 0.29, "along c": 0.31}, "hole_density_of_states_mass_mₑ": 0.48, "effective_density_of_valence_states_at_300_K_per_cm3": 8.3e+18, "valence_top_at": "Γ", "distance_to_the_next_valence_band_eV": 0.0}, "ground_state": {"method": "r²SCAN+rVV10", "program": "dft", "energy_above_hull_meV_per_atom": 103, "magnetic_order": "none"}, "notes_on_the_results": {"notes": ["Spin–orbit coupling, which is left out, takes much of HSE06's gap, so the real masses may be far from these, and even several times lighter.", "Three bands meet at the valence top, to within 5 meV.", "With spin–orbit coupling HSE06 leaves little or no gap, so the real crystal may be a semimetal without these band edges."]}, "run_times": {"this_property": ["r²SCAN+rVV10 single point with band energies, 4 runs (5 atoms, 128 k-points): from 8 s (bands at 45 k-points) to 11 s (bands at 56 k-points) on 4 vCPUs (AMD EPYC), summing to 39 s.", "r²SCAN+rVV10 single point with band energies, 2 runs (5 atoms, 128 k-points, bands at 320 k-points): 7 to 9 s each on 16 vCPUs (AMD EPYC).", "BoltzTraP2, band interpolation and Boltzmann transport (5 atoms, 4 bands, 174 irreducible k-points): 10 s on 4 vCPUs (AMD EPYC).", "Together these used 7.5 vCPU-minutes."]}}